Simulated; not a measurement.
{"formula": "SrZn2Ga2", "space_group": "I4/mmm", "property": "relaxed structure and formation energy", "method": {"name": "r²SCAN", "program": "dft", "known_error": "On alloys and other crystals with few anions or none in our tests, it missed measured formation enthalpies by 0.05 eV per atom and volumes by 1.5% on average. Its competing phases and elements may have used any of our builds. Put on one zero, their energies agreed within 0.13 meV per atom in nine of ten, but about one magnetic run in fifty ended in another state."}, "notes": ["A learned potential took the relaxation's first steps, and DFT finished it. No distortion of lower symmetry was looked for, except any that an order of spins or orbitals brings, so the crystal may be unstable against one.", "The hull is built from a list of measured and predicted phases of these elements, in the same method. Most of those were relaxed by a learned potential and then loosely by DFT, which in a few left the potential's cell as it was.", "The states at the Fermi level are averaged over about 0.1 eV.", "The formation energy is relative to fcc Sr (ferromagnetic in r²SCAN, unlike the real metal; the moments lower that metal by about 8 meV per Sr atom), hcp Zn and α-Ga.", "Our list of phases has no other structure of this formula, so none was compared."], "values": {"formation_energy_eV_per_atom": -0.42, "energy_above_hull_meV_per_atom": 0, "cohesive_energy_eV_per_atom": 2.5, "band_gap_eV": 0.0, "states_at_fermi_level_per_eV_per_atom": 0.31, "unenhanced_sommerfeld_coefficient_mJ_per_K2_per_mol_of_atoms": 0.72, "density_g_per_cm3": 5.91, "volume_Å3_per_atom": 20.12, "magnetic_order": "none", "dimensions_of_bonding": 3, "is_polar": false, "nearest_neighbours_Å": {"Ga–Ga": 2.55, "Zn–Ga": 2.58, "Sr–Ga": 3.32}, "neighbours": {"Sr": "8 Ga at 3.32 Å and 8 Zn at 3.44 Å", "Zn": "4 Ga at 2.58 Å, 4 Zn at 3.07 Å and 4 Sr at 3.44 Å [distorted cuboctahedron]", "Ga": "1 Ga at 2.55 Å, 4 Zn at 2.58 Å and 4 Sr at 3.32 Å"}, "lowest_mixture_of_other_formulas": [{"formula": "Sr4Zn51", "space_group": "R-3", "share_of_atoms": 0.41, "formation_energy_eV_per_atom": -0.219, "structure_is_from": "the Materials Project"}, {"formula": "SrGa2", "space_group": "P6/mmm", "share_of_atoms": 0.391, "formation_energy_eV_per_atom": -0.602, "structure_is_from": "the Materials Project"}, {"formula": "Sr2ZnGa7", "space_group": "P-4m2", "share_of_atoms": 0.199, "formation_energy_eV_per_atom": -0.468, "structure_is_from": "Alexandria"}], "energy_above_that_mixture_meV_per_atom": -1}, "structure": {"cell": {"a": 4.335, "c": 10.707}, "sites": [["Sr", "2a", 0, 0, 0], ["Zn", "4d", 0, 0.5, 0.25], ["Ga", "4e", 0, 0, 0.3808]], "relaxed_in": "r²SCAN", "before_relaxation": {"source": "a calculated one from the Open Quantum Materials Database", "space_group": "I4/mmm", "cell": {"a": 4.365, "c": 10.874}, "sites": [["Sr", "2a", 0, 0, 0], ["Zn", "4d", 0, 0.5, 0.25], ["Ga", "4e", 0, 0, 0.3814]]}}, "notes_on_the_results": {"notes": ["The relaxed crystal is itself among the listed phases, one built by analogy with a form of SrCd₂Ga₂.", "No lower state came from starting with parallel spins."]}, "run_times": {"relaxation_and_ground_state": ["The learned potential PET-MAD, first guess at the structure, which DFT may not use (5 atoms): 10 s on 4 vCPUs (Intel Xeon).", "r²SCAN single point, 5 runs (5 atoms): from 5 s (400 k-points, light settings) to 9 s (864 k-points) on 4 vCPUs, summing to 37 s.", "r²SCAN relaxation, 2 runs (5 atoms): 9 s (400 k-points, 6 steps) and 13 s (864 k-points, 4 steps) on 4 vCPUs.", "r²SCAN single point with band energies (5 atoms, 512 k-points, bands at 199 k-points): 13 s on 4 vCPUs (AMD EPYC).", "Together these used 5.5 vCPU-minutes."]}}